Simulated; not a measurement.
{"formula": "NaLi3Pb2O6", "space_group": "C2/m", "property": "spin–orbit splittings at the band edges", "method": {"name": "r²SCAN with spin–orbit coupling", "program": "dft", "known_error": "In our tests on 11 semiconductors with no atom heavier than tellurium, r²SCAN's split-off energies were typically 5% under the measured ones (in Carrier and Wei, arXiv:cond-mat/0403409), while its gaps are usually too narrow, and its spin splittings have had only one test against measurement (Sakano et al., arXiv:1205.3005)."}, "notes": ["The bands, and so the gap, were made self-consistent with spin–orbit coupling, with no atom moved.", "The crystal has an inversion, which with time reversal keeps every level twofold, so no band's spins are split.", "Coordinates of k are in the reciprocal axes of the conventional cell.", "The remaining notes are on the crystal's structure and ground state.", "The gap in r²SCAN is typically 20 to 30% too narrow, by our tests."], "structure": {"cell": {"a": 5.511, "b": 9.666, "c": 5.499, "beta": 109.92}, "sites": [["Na", "2a", 0, 0, 0], ["Li", "2d", 0, 0.5, 0.5], ["Li", "4g", 0, 0.3331, 0], ["Pb", "4h", 0, 0.1666, 0.5], ["O", "4i", 0.2485, 0, 0.7229], ["O", "8j", 0.2447, 0.1789, 0.2577]], "relaxed_in": "r²SCAN", "starting_structure": "a calculated one from the Open Quantum Materials Database"}, "values": {"r²SCAN_gap_without_the_coupling_eV": 2.03, "r²SCAN_gap_with_the_coupling_eV": 2.03, "valence_top_at": "zone-boundary point k = (0, 0, 0.5)", "conduction_bottom_at": "Γ", "valence_spin_splitting_meV": 0, "valence_spin_splitting_coefficient_α_eV_Å": 0, "conduction_spin_splitting_meV": 0, "conduction_spin_splitting_coefficient_α_eV_Å": 0}, "ground_state": {"method": "r²SCAN", "program": "dft", "energy_above_hull_meV_per_atom": 16, "magnetic_order": "none"}, "notes_on_the_results": {"notes": ["Without the coupling, neither edge is a threefold level that lies clear of the other bands, so no split-off energy is given."]}, "run_times": {"this_property": ["r²SCAN+SOC single point with band energies (12 atoms, 80 k-points, with a search for the band edges over many further k-points): 7 s on 16 vCPUs (Intel Xeon)."]}}